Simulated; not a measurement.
{"material": "amorphous SiO₂/largely crystalline HfO₂ with an oxide layer of 50% Cs and 50% Tl", "family": "dipole layers between amorphous silica and largely crystalline hafnia", "design": {"dopant": "Tl", "codopant": "Cs", "share": 50}, "added_cations_1e14_per_cm2": {"Cs": 3.63, "Tl": 3.63}, "method": "Learned potentials made this structure. NEP89 quenched the two films, and PET-MAD relaxed them, and then, with every mass set to 25 u, melted the middle of the stack at 5000 K, held it at 3200 K for 4.5 ps, cooled it to 1400 K in 9 ps and then to 100 K, and relaxed it. r²SCAN at 500 eV (PAW, Γ point, dipole correction) then relaxed it for up to 12 steps, towards 0.12 eV/Å. Atoms tagged 0 stayed where the potentials put them, and those tagged 2 moved as one body. The undoped stacks' and crystalline oxides' values were calculated beforehand in the DFT code, with the same PAW files. A threshold shift is the vacuum step of a blank, which is the same stack with a layer of HfO₂, less this stack's.", "check_against_measurements": "This method missed its check: for six elements, differences between mean shifts were 0.32 V off, where 0.25 was allowed and predicting no change gives 0.44. That supports a large change's direction, and not its size. The other quantities are unchecked. No measured shift was compared for Cs. No measured shift was compared for Tl.", "limits": "There is no silicon channel, gate metal or fixed charge, and the layer was put at the interface by hand. The potentials have no explicit long-range electrostatics. PET-MAD's energies favour large dipoles more than r²SCAN's do, so it probably exaggerates differences between layers. The slab's free faces can set its gap. The melt's height is fixed by an assumed volume for each oxide, which the added thickness mostly repeats.", "note": "This is one small glass. Its step scatters from glass to glass by 0.6 to 1.2 V, depending on the layer, so only the mean of many is a prediction. A state's shares are as the DFT code divides it among the atoms, and another division would give other shares.", "zero_of_the_shifts": "The blank only adds HfO₂ to HfO₂, which should shift nothing, yet its vacuum step lies 0.26 ± 0.05 V from that of the stack with no layer, for an unknown cause. So the zero of these shifts is unsure by about that much, and those from the blank were mostly more negative than the measured ones.", "threshold_shift_of_all_cells_V": {"mean": -1.722, "standard_error": 0.103, "cells": 122, "mean_from_the_stack_with_no_layer": -1.457}, "r2SCAN": {"vacuum_step_hafnia_less_silica_eV": 1.187, "slab_gap_eV": 2.783, "highest_filled_state_shares": {"O": 0.66, "Si": 0.0, "Hf": 0.04, "Cs": 0.01, "Tl": 0.29}, "lowest_empty_state_shares": {"O": 0.58, "Si": 0.4, "Hf": 0.0, "Cs": 0.02, "Tl": 0.0}, "threshold_shift_V": -3.009, "largest_force_left_eV_per_angstrom": 1.084, "dopants": {"Cs": {"effective_coordination_number": 6.18, "oxygen_bond_angstrom": 3.176, "share_of_its_oxygens_on_Si": 0.8, "share_of_its_oxygens_on_Hf": 0.24}, "Tl": {"effective_coordination_number": 2.02, "oxygen_bond_angstrom": 2.371, "share_of_its_oxygens_on_Si": 0.33, "share_of_its_oxygens_on_Hf": 0.78}}, "Si_O_Si_bridges": 46, "oxygens_on_one_Si": 5, "O_O_bonds": 0}, "structure_from_the_learned_potentials": {"cell_angstrom": [10.5, 10.5, 30.0], "elements": "O O Si O O O O O O Si Si Si Si O O Si O Si O O O Si Si O O Si O O Si O O O O Si O Si Si O O Si O O O O O O O O Si O O O Si O O O O Si Si Si Si O Si Si O O O O O Si O O Hf O O Hf O Hf Hf O O O Hf Hf O O Hf O Hf O Hf O O O Hf O Hf O O O O O Hf O O O O O O O O O O O O O O O O Hf O O Hf Hf O O O Hf O O Hf Hf O O O Hf O O Hf Hf O Hf Hf Hf O Cs Tl Tl Cs Cs Cs O O O Tl Tl", "tags": "110010010100100011101110111010101001111001101001011001010110000100111010212121212121211122222212111112212222111211112111111211222211222212212122111111111111", "positions_angstrom": [[0.915, 3.167, 13.284], [4.352, 8.452, 10.042], [0.344, 5.976, 6.36], [9.718, 9.804, 5.549], [4.236, 1.848, 9.932], [4.152, 6.838, 8.047], [7.251, 0.693, 5.433], [9.438, 2.432, 9.856], [0.529, 8.757, 7.667], [6.6, 10.092, 11.637], [0.458, 9.596, 9.04], [3.5, 6.407, 6.62], [4.342, 4.865, 12.099], [6.832, 5.11, 6.91], [0.654, 3.058, 8.092], [5.507, 4.121, 6.779], [6.826, 10.234, 9.964], [9.562, 9.919, 11.674], [8.172, 4.958, 9.527], [6.113, 8.684, 8.053], [1.418, 2.699, 10.58], [5.329, 3.023, 9.753], [8.211, 3.394, 10.279], [4.323, 5.068, 6.163], [0.482, 9.264, 12.275], [1.892, 9.263, 11.435], [2.722, 4.61, 11.905], [5.189, 3.599, 8.287], [0.454, 2.13, 9.407], [5.562, 2.706, 5.907], [8.312, 3.328, 11.948], [8.28, 10.356, 7.636], [4.959, 0.178, 11.785], [6.818, 10.139, 8.32], [4.544, 0.043, 5.517], [1.951, 3.157, 12.13], [3.783, 1.094, 11.29], [5.904, 8.59, 12.148], [9.694, 9.625, 10.063], [5.759, 1.071, 6.07], [3.595, 9.379, 7.667], [4.577, 6.444, 11.785], [6.878, 2.59, 9.882], [9.48, 6.137, 7.29], [2.408, 0.246, 11.116], [8.721, 3.647, 7.64], [3.735, 7.748, 5.658], [1.551, 8.736, 9.926], [0.486, 8.895, 6.033], [9.637, 0.956, 12.257], [8.143, 9.305, 12.055], [1.92, 6.02, 6.838], [4.563, 8.34, 8.471], [8.408, 2.152, 14.458], [1.916, 9.595, 5.589], [5.084, 4.174, 10.827], [0.292, 7.362, 5.464], [4.503, 8.023, 11.596], [8.328, 1.331, 16.023], [8.717, 0.44, 6.165], [3.476, 9.358, 6.039], [0.119, 4.393, 5.882], [10.071, 3.192, 6.876], [8.387, 1.879, 12.839], [9.642, 1.796, 6.163], [0.574, 0.648, 8.664], [3.022, 8.426, 12.227], [3.281, 2.176, 12.406], [5.016, 4.476, 13.471], [8.234, 5.179, 7.777], [7.062, 1.019, 12.455], [5.866, 0.78, 7.666], [6.653, 5.909, 23.04], [9.745, 1.625, 16.81], [4.904, 7.022, 22.749], [6.685, 6.912, 19.389], [6.652, 4.536, 24.512], [4.892, 4.226, 20.408], [1.405, 3.245, 24.14], [6.672, 8.383, 20.767], [3.155, 4.536, 24.511], [6.655, 0.435, 20.791], [8.404, 8.495, 24.136], [3.141, 1.652, 19.293], [1.406, 9.75, 22.554], [4.815, 2.831, 18.801], [10.133, 1.66, 19.022], [1.2, 5.577, 18.937], [3.153, 5.909, 23.038], [3.153, 9.786, 24.512], [10.154, 0.662, 23.036], [10.154, 4.538, 24.513], [3.154, 2.095, 24.567], [6.654, 7.345, 24.565], [1.409, 9.495, 20.379], [1.405, 4.5, 22.556], [10.132, 6.902, 19.404], [10.13, 5.63, 20.961], [8.416, 5.644, 18.969], [1.484, 2.83, 18.756], [4.857, 0.337, 18.812], [8.402, 4.5, 22.557], [8.404, 3.245, 24.14], [8.42, 2.856, 18.875], [10.154, 2.097, 24.564], [3.153, 7.344, 24.563], [4.904, 1.774, 22.75], [10.154, 7.348, 24.564], [8.41, 0.329, 18.857], [10.127, 8.393, 20.756], [6.976, 1.749, 16.864], [8.402, 9.75, 22.552], [8.386, 8.113, 18.859], [10.143, 0.432, 20.805], [3.143, 3.089, 20.714], [3.169, 0.418, 20.893], [8.403, 7.024, 22.749], [3.154, 5.628, 20.763], [5.106, 5.576, 18.938], [6.683, 1.716, 19.021], [5.054, 8.078, 18.81], [10.191, 3.111, 20.564], [8.397, 9.576, 20.422], [6.653, 0.659, 23.04], [8.148, 10.267, 15.624], [6.63, 3.13, 20.568], [10.153, 9.788, 24.506], [1.405, 8.495, 24.136], [4.903, 9.747, 22.555], [1.405, 1.776, 22.749], [8.414, 4.206, 20.413], [1.409, 4.222, 20.393], [4.905, 4.498, 22.554], [6.655, 2.095, 24.566], [6.654, 9.786, 24.511], [4.904, 8.493, 24.139], [1.448, 0.342, 18.858], [8.404, 1.776, 22.748], [3.153, 0.659, 23.04], [3.098, 6.872, 18.981], [1.403, 7.025, 22.748], [4.92, 9.491, 20.364], [10.153, 5.91, 23.04], [4.905, 3.244, 24.138], [6.675, 5.639, 20.955], [1.105, 5.821, 9.892], [4.793, 4.954, 16.549], [9.59, 8.881, 16.714], [1.341, 0.73, 14.8], [7.555, 6.232, 13.074], [0.746, 4.551, 16.161], [1.3, 8.054, 18.881], [3.154, 6.403, 17.114], [3.177, 8.436, 20.514], [5.584, 9.809, 16.482], [5.214, 2.33, 14.441]]}, "structure_after_r2SCAN": {"cell_angstrom": [10.5, 10.5, 30.0], "elements": "O O Si O O O O O O Si Si Si Si O O Si O Si O O O Si Si O O Si O O Si O O O O Si O Si Si O O Si O O O O O O O O Si O O O Si O O O O Si Si Si Si O Si Si O O O O O Si O O Hf O O Hf O Hf Hf O O O Hf Hf O O Hf O Hf O Hf O O O Hf O Hf O O O O O Hf O O O O O O O O O O O O O O O O Hf O O Hf Hf O O O Hf O O Hf Hf O O O Hf O O Hf Hf O Hf Hf Hf O Cs Tl Tl Cs Cs Cs O O O Tl Tl", "tags": "110010010100100011101110111010101001111001101001011001010110000100111010212121212121211122222212111112212222111211112111111211222211222212212122111111111111", "positions_angstrom": [[0.905, 3.211, 13.153], [4.335, 8.552, 10.015], [0.344, 5.976, 6.36], [9.718, 9.804, 5.549], [4.314, 1.808, 9.972], [4.152, 6.838, 8.047], [7.251, 0.693, 5.433], [9.448, 2.42, 9.753], [0.529, 8.757, 7.667], [6.619, 10.101, 11.625], [0.458, 9.596, 9.04], [3.5, 6.407, 6.62], [4.355, 4.909, 12.028], [6.832, 5.11, 6.91], [0.654, 3.058, 8.092], [5.507, 4.121, 6.779], [6.826, 10.221, 9.944], [9.562, 9.943, 11.635], [8.159, 5.009, 9.463], [6.113, 8.684, 8.053], [1.468, 2.671, 10.526], [5.378, 2.996, 9.751], [8.221, 3.405, 10.097], [4.323, 5.068, 6.163], [0.474, 9.281, 12.244], [1.909, 9.278, 11.443], [2.762, 4.584, 11.761], [5.189, 3.599, 8.287], [0.478, 2.122, 9.394], [5.562, 2.706, 5.907], [8.325, 3.433, 11.714], [8.28, 10.356, 7.636], [4.98, 0.132, 11.858], [6.818, 10.139, 8.32], [4.544, 0.043, 5.517], [2.0, 3.138, 12.066], [3.839, 1.089, 11.353], [5.936, 8.547, 12.08], [9.674, 9.57, 10.029], [5.759, 1.071, 6.07], [3.595, 9.379, 7.667], [4.563, 6.435, 11.5], [6.932, 2.554, 9.676], [9.48, 6.137, 7.29], [2.463, 0.242, 11.137], [8.721, 3.647, 7.64], [3.735, 7.748, 5.658], [1.562, 8.762, 9.923], [0.486, 8.895, 6.033], [9.652, 1.017, 12.061], [8.152, 9.337, 12.065], [1.92, 6.02, 6.838], [4.563, 8.34, 8.471], [8.44, 2.524, 14.078], [1.916, 9.595, 5.589], [5.253, 4.072, 10.932], [0.292, 7.362, 5.464], [4.512, 8.028, 11.538], [8.429, 1.736, 15.554], [8.717, 0.44, 6.165], [3.476, 9.358, 6.039], [0.119, 4.393, 5.882], [10.071, 3.192, 6.876], [8.398, 1.99, 12.575], [9.642, 1.796, 6.163], [0.574, 0.648, 8.664], [3.03, 8.393, 12.197], [3.315, 2.19, 12.417], [4.887, 4.755, 13.506], [8.234, 5.179, 7.777], [7.093, 1.101, 12.249], [5.866, 0.78, 7.666], [6.679, 6.548, 22.225], [9.813, 2.247, 16.259], [4.931, 7.661, 21.934], [6.721, 7.564, 18.559], [6.678, 5.175, 23.697], [4.909, 4.925, 19.6], [1.432, 3.884, 23.325], [6.708, 9.006, 19.955], [3.181, 5.175, 23.696], [6.628, 1.053, 20.019], [8.431, 9.134, 23.321], [3.176, 2.335, 18.543], [1.433, 10.39, 21.738], [4.852, 3.524, 18.004], [10.168, 2.329, 18.326], [1.307, 6.277, 18.121], [3.179, 6.548, 22.222], [3.18, 10.425, 23.697], [10.18, 1.301, 22.221], [10.18, 5.178, 23.698], [3.181, 2.734, 23.752], [6.681, 7.984, 23.75], [1.428, 10.158, 19.552], [1.432, 5.139, 21.741], [10.154, 7.568, 18.581], [10.18, 6.28, 20.118], [8.441, 6.314, 18.151], [1.528, 3.521, 18.002], [4.851, 1.012, 18.019], [8.429, 5.139, 21.742], [8.431, 3.884, 23.325], [8.42, 3.534, 18.123], [10.181, 2.736, 23.749], [3.18, 7.984, 23.748], [4.931, 2.413, 21.934], [10.181, 7.987, 23.749], [8.407, 1.039, 18.19], [10.155, 9.016, 19.95], [6.994, 2.177, 16.226], [8.429, 10.389, 21.737], [8.433, 8.789, 18.013], [10.213, 1.042, 20.017], [3.186, 3.744, 19.955], [3.2, 1.027, 20.086], [8.43, 7.664, 21.933], [3.16, 6.272, 19.975], [5.016, 6.339, 18.138], [6.71, 2.359, 18.358], [5.23, 8.853, 17.891], [10.218, 3.784, 19.802], [8.432, 10.196, 19.635], [6.68, 1.298, 22.224], [8.454, 10.659, 15.177], [6.635, 3.798, 19.823], [10.18, 10.427, 23.691], [1.432, 9.134, 23.321], [4.93, 10.386, 21.74], [1.432, 2.416, 21.934], [8.431, 4.879, 19.621], [1.448, 4.891, 19.615], [4.931, 5.137, 21.739], [6.681, 2.734, 23.75], [6.681, 10.425, 23.696], [4.931, 9.132, 23.323], [1.514, 1.034, 18.066], [8.43, 2.415, 21.933], [3.18, 1.298, 22.225], [3.015, 7.511, 18.155], [1.43, 7.664, 21.932], [4.958, 10.146, 19.567], [10.18, 6.55, 22.225], [4.931, 3.883, 23.323], [6.683, 6.284, 20.111], [0.972, 5.859, 10.02], [5.168, 6.811, 15.567], [9.04, 8.706, 15.644], [1.334, 0.626, 14.962], [7.618, 6.052, 12.761], [0.872, 5.03, 15.448], [1.243, 8.773, 17.981], [3.181, 7.416, 16.201], [3.212, 9.057, 19.552], [5.342, 10.172, 15.921], [4.775, 2.984, 15.215]]}, "run_times": ["melt and quench of 2 cells with the learned potential PET-MAD, 64 runs (156 atoms): 1,880 to 4,487 s each on 4 vCPUs (AMD EPYC, Intel Xeon).", "r²SCAN relaxation, 124 runs (156 atoms): 123 to 1,184 s each on 16 vCPUs (AMD EPYC, Intel Xeon).", "HSE06 single point, 4 runs (156 atoms): 455 to 1,571 s each on 16 vCPUs (AMD EPYC, Intel Xeon)."]}